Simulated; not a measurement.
{"material": "amorphous SiO₂/largely crystalline HfO₂ with an oxide layer of 75% P and 25% Po", "family": "dipole layers between amorphous silica and largely crystalline hafnia", "design": {"dopant": "P", "codopant": "Po", "share": 25}, "added_cations_1e14_per_cm2": {"P": 5.44, "Po": 1.81}, "method": "Learned potentials made this structure. NEP89 quenched the two films, and PET-MAD relaxed them, and then, with every mass set to 25 u, melted the middle of the stack at 5000 K, held it at 3200 K for 4.5 ps, cooled it to 1400 K in 9 ps and then to 100 K, and relaxed it. r²SCAN at 500 eV (PAW, Γ point, dipole correction) then relaxed it for up to 12 steps, towards 0.12 eV/Å. Atoms tagged 0 stayed where the potentials put them, and those tagged 2 moved as one body. The undoped stacks' and crystalline oxides' values were calculated beforehand in the DFT code, with the same PAW files. A threshold shift is the vacuum step of a blank, which is the same stack with a layer of HfO₂, less this stack's. In trials with P alone, no chain of bonds joined the silica to the hafnia in 3 of 16 cells. The shift of such a cell is that of two separate faces with the oxide between them, and not of a bonded gate stack.", "check_against_measurements": "This method missed its check: for six elements, differences between mean shifts were 0.32 V off, where 0.25 was allowed and predicting no change gives 0.44. That supports a large change's direction, and not its size. The other quantities are unchecked. No measured shift was compared for P. No measured shift was compared for Po.", "limits": "There is no silicon channel, gate metal or fixed charge, and the layer was put at the interface by hand. The potentials have no explicit long-range electrostatics. PET-MAD's energies favour large dipoles more than r²SCAN's do, so it probably exaggerates differences between layers. The slab's free faces can set its gap. The melt's height is fixed by an assumed volume for each oxide, which the added thickness mostly repeats.", "note": "This is one small glass. Its step scatters from glass to glass by 0.6 to 1.2 V, depending on the layer, so only the mean of many is a prediction. A state's shares are as the DFT code divides it among the atoms, and another division would give other shares.", "zero_of_the_shifts": "The blank only adds HfO₂ to HfO₂, which should shift nothing, yet its vacuum step lies 0.26 ± 0.05 V from that of the stack with no layer, for an unknown cause. So the zero of these shifts is unsure by about that much, and those from the blank were mostly more negative than the measured ones.", "threshold_shift_of_all_cells_V": {"mean": -1.216, "standard_error": 0.086, "cells": 121, "mean_from_the_stack_with_no_layer": -0.967}, "r2SCAN": {"vacuum_step_hafnia_less_silica_eV": -0.715, "slab_gap_eV": 2.695, "highest_filled_state_shares": {"Si": 0.0, "O": 0.95, "Hf": 0.05, "P": 0.0, "Po": 0.0}, "lowest_empty_state_shares": {"Si": 0.02, "O": 0.44, "Hf": 0.01, "P": 0.02, "Po": 0.52}, "threshold_shift_V": -0.901, "largest_force_left_eV_per_angstrom": 0.417, "dopants": {"P": {"effective_coordination_number": 3.91, "oxygen_bond_angstrom": 1.537, "share_of_its_oxygens_on_Si": 0.13, "share_of_its_oxygens_on_Hf": 0.61}, "Po": {"effective_coordination_number": 4.2, "oxygen_bond_angstrom": 2.136, "share_of_its_oxygens_on_Si": 0.38, "share_of_its_oxygens_on_Hf": 0.12}}, "Si_O_Si_bridges": 45, "oxygens_on_one_Si": 6, "O_O_bonds": 0}, "structure_from_the_learned_potentials": {"cell_angstrom": [10.5, 10.5, 30.0], "elements": "Si O Si O O O O O O Si O O O O Si Si O Si O Si O O O O Si O Si Si O O Si O O Si Si Si O O O Si O Si O O O Si Si Si Si O O O O O O O O O O O Si Si O O Si O O Si O O O O Hf O O O O O O O O O O O Hf Hf Hf O Hf O O O O O Hf Hf O O Hf O Hf O O O Hf O O O O Hf Hf O O Hf O O O O Hf Hf O O Hf Hf O O Hf O O Hf O O O Hf Hf O O O Hf O Hf O Hf O O P O P O O O Po O O O O O O O Po O O P O O O P O P O P", "tags": "111010101100101011100001100001100000100110101101111001101110001000011100111121222112111212221112212122221211222122212111211211122111122112212222111111111111111111111111111", "positions_angstrom": [[6.751, 9.274, 10.88], [10.362, 0.908, 10.336], [2.933, 9.293, 11.509], [9.895, 1.526, 6.148], [5.919, 3.608, 12.466], [2.95, 8.216, 5.426], [0.648, 2.418, 17.983], [3.954, 6.67, 8.85], [8.672, 3.883, 12.862], [10.04, 0.938, 11.964], [7.539, 0.433, 5.379], [5.524, 9.154, 5.351], [3.216, 0.365, 11.774], [8.316, 4.594, 7.791], [0.505, 6.662, 10.381], [4.426, 3.384, 8.674], [8.502, 1.347, 12.249], [7.206, 4.665, 8.954], [2.012, 2.317, 10.377], [0.412, 2.685, 6.691], [1.203, 8.597, 7.337], [1.874, 0.763, 8.315], [1.94, 2.366, 6.274], [7.55, 3.799, 10.33], [8.014, 6.601, 10.851], [10.326, 4.081, 6.126], [7.068, 9.426, 5.821], [8.041, 10.284, 8.42], [0.317, 2.795, 8.32], [7.266, 6.221, 9.455], [2.369, 1.772, 11.874], [9.375, 7.399, 7.371], [2.1, 6.208, 6.92], [9.219, 7.242, 5.754], [4.06, 9.236, 6.08], [2.875, 1.327, 7.125], [1.745, 10.166, 14.361], [3.12, 4.274, 8.345], [8.546, 5.795, 5.429], [7.352, 4.175, 11.918], [2.48, 6.421, 14.006], [1.636, 7.568, 6.147], [7.879, 8.153, 11.2], [5.764, 4.244, 8.32], [3.898, 5.35, 11.988], [4.415, 3.798, 11.824], [8.265, 1.59, 6.256], [4.247, 8.27, 9.101], [2.925, 6.57, 12.44], [4.537, 3.258, 10.298], [7.533, 10.306, 9.917], [0.289, 7.352, 5.221], [3.415, 0.221, 6.081], [1.522, 6.606, 11.637], [5.543, 8.588, 10.027], [9.588, 9.929, 8.085], [7.23, 5.793, 12.013], [9.984, 10.076, 13.018], [3.016, 8.948, 9.933], [7.849, 1.303, 7.835], [10.303, 8.498, 8.134], [2.657, 5.803, 8.395], [1.316, 5.804, 9.294], [7.112, 9.356, 7.453], [8.732, 4.411, 6.247], [4.313, 8.902, 7.632], [8.168, 8.371, 5.219], [0.953, 1.676, 9.33], [3.327, 2.861, 12.583], [0.11, 8.08, 9.672], [4.19, 2.051, 7.771], [7.878, 3.098, 5.755], [4.203, 3.222, 17.774], [0.877, 1.681, 12.564], [9.267, 5.652, 19.222], [9.764, 0.18, 19.054], [0.708, 4.256, 24.78], [6.658, 0.58, 18.937], [4.21, 4.256, 24.78], [0.709, 9.505, 24.78], [9.461, 1.847, 22.77], [4.073, 0.781, 21.235], [8.904, 3.107, 19.686], [7.709, 9.504, 24.779], [6.954, 9.352, 18.262], [2.851, 5.746, 19.773], [5.588, 7.616, 20.614], [4.211, 9.505, 24.78], [2.158, 9.032, 20.801], [5.96, 9.822, 22.96], [5.958, 1.849, 22.771], [9.461, 9.822, 22.959], [4.069, 8.625, 21.227], [2.438, 10.3, 19.196], [0.216, 4.164, 19.378], [2.459, 8.354, 24.351], [4.206, 7.065, 24.718], [2.504, 7.65, 19.084], [9.46, 3.105, 24.353], [0.645, 9.5, 17.316], [4.21, 5.69, 23.25], [7.712, 4.256, 24.78], [7.712, 7.063, 24.72], [4.211, 1.815, 24.727], [9.165, 7.34, 20.425], [2.459, 4.574, 22.962], [5.048, 1.839, 16.549], [4.211, 1.846, 19.11], [9.461, 4.569, 22.958], [5.96, 3.105, 24.353], [9.461, 8.354, 24.351], [7.754, 0.817, 21.206], [0.71, 7.063, 24.724], [4.211, 0.443, 23.254], [2.454, 7.1, 22.766], [4.325, 5.898, 21.014], [0.711, 1.814, 24.726], [0.382, 8.193, 20.782], [7.467, 4.582, 19.668], [2.558, 9.019, 17.576], [2.462, 1.852, 22.772], [7.934, 2.2, 14.978], [9.595, 1.4, 20.611], [2.46, 3.107, 24.355], [0.957, 0.335, 21.173], [5.241, 8.549, 18.784], [2.486, 1.684, 20.296], [5.961, 4.572, 22.962], [5.961, 7.098, 22.768], [5.874, 1.456, 20.521], [7.68, 5.849, 21.171], [2.658, 3.75, 19.321], [4.11, 5.454, 17.958], [7.711, 0.44, 23.253], [0.709, 5.692, 23.25], [1.073, 5.501, 20.669], [6.097, 3.365, 20.293], [7.71, 1.813, 24.722], [0.711, 0.442, 23.253], [0.708, 2.707, 20.69], [7.712, 5.689, 23.251], [9.463, 7.098, 22.768], [5.96, 8.355, 24.35], [2.461, 9.826, 22.963], [6.167, 4.276, 17.596], [0.856, 9.423, 13.48], [3.734, 10.196, 16.384], [5.042, 0.413, 15.989], [1.92, 7.524, 16.124], [9.564, 6.092, 10.846], [5.295, 0.589, 14.439], [8.958, 3.917, 14.892], [0.284, 3.046, 15.53], [0.45, 8.007, 14.043], [0.801, 4.745, 17.443], [1.38, 9.164, 12.018], [7.442, 8.452, 20.34], [5.929, 6.658, 16.513], [3.665, 8.03, 12.267], [7.378, 0.392, 13.848], [6.286, 6.209, 19.001], [0.247, 5.811, 15.036], [1.099, 3.344, 16.852], [9.166, 8.338, 18.514], [6.203, 10.025, 16.427], [2.588, 3.182, 16.517], [5.63, 5.776, 17.641], [6.312, 10.039, 12.225], [9.749, 9.657, 17.9], [8.68, 10.013, 16.892], [1.269, 6.884, 14.915]]}, "structure_after_r2SCAN": {"cell_angstrom": [10.5, 10.5, 30.0], "elements": "Si O Si O O O O O O Si O O O O Si Si O Si O Si O O O O Si O Si Si O O Si O O Si Si Si O O O Si O Si O O O Si Si Si Si O O O O O O O O O O O Si Si O O Si O O Si O O O O Hf O O O O O O O O O O O Hf Hf Hf O Hf O O O O O Hf Hf O O Hf O Hf O O O Hf O O O O Hf Hf O O Hf O O O O Hf Hf O O Hf Hf O O Hf O O Hf O O O Hf Hf O O O Hf O Hf O Hf O O P O P O O O Po O O O O O O O Po O O P O O O P O P O P", "tags": "111010101100101011100001100001100000100110101101111001101110001000011100111121222112111212221112212122221211222122212111211211122111122112212222111111111111111111111111111", "positions_angstrom": [[6.752, 9.214, 10.853], [10.329, 0.882, 10.322], [2.984, 9.261, 11.532], [9.895, 1.526, 6.148], [5.905, 3.545, 12.423], [2.95, 8.216, 5.426], [0.621, 2.004, 17.504], [3.954, 6.67, 8.85], [8.653, 3.79, 12.765], [9.985, 0.849, 11.955], [7.539, 0.433, 5.379], [5.524, 9.154, 5.351], [3.22, 0.337, 11.795], [8.316, 4.594, 7.791], [0.5, 6.632, 10.328], [4.426, 3.384, 8.674], [8.492, 1.29, 12.32], [7.205, 4.655, 8.942], [1.965, 2.288, 10.398], [0.412, 2.685, 6.691], [1.203, 8.597, 7.337], [1.874, 0.763, 8.315], [1.94, 2.366, 6.274], [7.536, 3.756, 10.284], [8.025, 6.565, 10.864], [10.326, 4.081, 6.126], [7.068, 9.426, 5.821], [8.041, 10.284, 8.42], [0.317, 2.795, 8.32], [7.278, 6.197, 9.464], [2.334, 1.72, 11.877], [9.375, 7.399, 7.371], [2.1, 6.208, 6.92], [9.219, 7.242, 5.754], [4.06, 9.236, 6.08], [2.875, 1.327, 7.125], [1.415, 9.643, 14.524], [3.12, 4.274, 8.345], [8.546, 5.795, 5.429], [7.327, 4.114, 11.864], [2.383, 6.277, 13.872], [1.636, 7.568, 6.147], [7.894, 8.115, 11.206], [5.764, 4.244, 8.32], [3.948, 5.307, 11.922], [4.402, 3.732, 11.803], [8.265, 1.59, 6.256], [4.271, 8.256, 9.089], [2.966, 6.512, 12.359], [4.518, 3.187, 10.282], [7.544, 10.27, 9.918], [0.289, 7.352, 5.221], [3.415, 0.221, 6.081], [1.612, 6.601, 11.494], [5.603, 8.495, 9.955], [9.588, 9.929, 8.085], [7.234, 5.734, 12.005], [9.892, 9.891, 12.884], [3.073, 8.945, 9.954], [7.849, 1.303, 7.835], [10.303, 8.498, 8.134], [2.657, 5.803, 8.395], [1.268, 5.768, 9.221], [7.112, 9.356, 7.453], [8.732, 4.411, 6.247], [4.313, 8.902, 7.632], [8.168, 8.371, 5.219], [0.926, 1.656, 9.329], [3.265, 2.855, 12.56], [0.108, 8.071, 9.667], [4.19, 2.051, 7.771], [7.878, 3.098, 5.755], [3.767, 3.516, 17.241], [0.874, 1.49, 12.584], [8.674, 5.823, 18.455], [8.899, 0.329, 18.188], [0.022, 4.345, 23.996], [5.812, 0.608, 18.308], [3.523, 4.346, 23.996], [0.023, 9.594, 23.997], [8.775, 1.936, 21.987], [3.356, 0.822, 20.442], [8.272, 3.259, 18.874], [7.023, 9.593, 23.996], [6.264, 9.391, 17.68], [2.171, 5.998, 19.21], [4.954, 7.686, 19.947], [3.524, 9.594, 23.996], [1.523, 9.167, 20.05], [5.274, 9.911, 22.177], [5.272, 1.938, 21.987], [8.774, 9.911, 22.176], [3.394, 8.632, 20.518], [1.888, 10.349, 18.452], [-0.395, 4.361, 18.831], [1.773, 8.444, 23.567], [3.52, 7.154, 23.934], [1.863, 7.795, 18.4], [8.774, 3.194, 23.569], [0.03, 9.428, 16.824], [3.524, 5.779, 22.466], [7.026, 4.344, 23.997], [7.026, 7.152, 23.937], [3.525, 1.904, 23.944], [8.519, 7.468, 19.726], [1.773, 4.663, 22.178], [4.673, 2.121, 16.094], [3.421, 2.094, 18.455], [8.774, 4.658, 22.174], [5.274, 3.194, 23.57], [8.774, 8.443, 23.568], [7.042, 1.025, 20.423], [0.024, 7.152, 23.941], [3.525, 0.532, 22.471], [1.768, 7.19, 21.983], [3.77, 5.936, 20.271], [0.024, 1.903, 23.942], [-0.303, 8.375, 19.963], [6.855, 4.759, 18.755], [2.004, 9.152, 16.831], [1.775, 1.941, 21.988], [7.428, 2.285, 14.817], [8.875, 1.524, 19.828], [1.774, 3.196, 23.571], [0.231, 0.443, 20.349], [4.546, 8.663, 18.103], [1.709, 1.762, 19.479], [5.275, 4.661, 22.178], [5.274, 7.187, 21.985], [5.11, 1.652, 19.784], [6.989, 5.905, 20.367], [1.865, 4.134, 18.603], [3.593, 5.694, 17.378], [7.025, 0.529, 22.469], [0.023, 5.781, 22.467], [0.326, 5.739, 20.115], [5.338, 3.536, 19.12], [7.024, 1.902, 23.939], [0.025, 0.531, 22.47], [-0.007, 2.847, 20.019], [7.026, 5.778, 22.467], [8.777, 7.186, 21.985], [5.274, 8.444, 23.567], [1.775, 9.915, 22.179], [5.683, 4.665, 16.724], [0.657, 9.138, 13.359], [3.312, 10.522, 15.885], [4.602, 0.72, 15.478], [1.359, 7.225, 15.864], [9.581, 6.065, 10.848], [4.963, 0.917, 13.972], [8.723, 3.807, 14.769], [-0.142, 2.54, 15.103], [0.2, 7.658, 13.627], [-0.119, 4.258, 16.808], [1.422, 9.125, 12.012], [6.788, 8.592, 19.712], [5.163, 7.053, 15.775], [3.691, 7.988, 12.292], [7.102, 0.405, 13.845], [5.816, 6.526, 18.192], [0.114, 5.39, 14.477], [0.694, 3.007, 16.366], [8.349, 8.473, 17.743], [5.758, 10.244, 15.847], [2.128, 3.319, 15.966], [5.038, 6.109, 16.888], [6.204, 9.933, 12.158], [9.079, 9.721, 17.128], [8.266, 10.047, 15.899], [1.002, 6.568, 14.569]]}, "run_times": ["melt and quench of 2 cells with the learned potential PET-MAD, 64 runs (171 atoms): 2,550 to 6,141 s each on 4 vCPUs (AMD EPYC, Intel Xeon).", "r²SCAN relaxation, 126 runs (171 atoms): 370 to 3,231 s each on 16 vCPUs (AMD EPYC, Intel Xeon).", "HSE06 single point, 4 runs (171 atoms): 713 to 1,000 s each on 16 vCPUs (AMD EPYC)."]}